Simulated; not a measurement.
{"formula": "CaMgIn6", "space_group": "P-6m2", "property": "orbital make-up of the electronic states", "method": {"name": "r²SCAN, with Löwdin's projections of the states", "program": "our DFT code", "known_error": "In our tests on 61 crystals, our DFT code and VASP agreed within 0.05 eV on a centre and 1 point on a share nine times in ten, but another choice of orbitals often changes a share by 10 to 60% of itself, and typically moves a centre by 0.1 eV, or by 0.3 for an early metal's d and 0.7 for a metal's p."}, "notes": ["Our DFT code projects the states on free atoms' orbitals, made orthogonal by Löwdin's method, and our own script averages over energy, so counts and shares are approximate.", "A shell's centre is the mean energy of the middle 80% of its filled states, over all its element's atoms, and its marks are the means around their 10% and 90% points. Its count includes its share of the bonds, so a formally empty shell has one too.", "Energies are from the Fermi level, and states are counted down to −17 eV. A shell may have gaps between its marks, so its centre is a mean and needn't be a level. Weight in a distant band can pull a mark far out, and the centre too.", "Densities of states are of both spins, and are converged to about 5%, except beside narrow peaks and in dips. Those at the Fermi level are averaged over about 0.1 eV, so beside a steep edge they take in its tail.", "The rest of the states lies in shells that aren't named, such as most elements' outer s, or in no orbital, as between the atoms. Most metals' empty p shells aren't projected on, so their neighbours' counts and shares take in part of that weight.", "The empty d shell of Ca is projected on for the shares, and not for the counts.", "The d shell of Ca is wide enough to take in part of the neighbours' states, so its weight at the Fermi level can be too high.", "These states are calculated without spin–orbit coupling, which would split In 5p."], "caution": "The crystal's structure or ground state is in some doubt; see the notes after the results.", "values": {"filled_shells": {"In 5s": {"electrons_per_atom": 1.3, "centre_eV": -4.97, "lower_mark_eV": -8.3, "upper_mark_eV": -1.2}, "In 5p": {"electrons_per_atom": 2.1, "centre_eV": -3.11, "lower_mark_eV": -7.2, "upper_mark_eV": -0.5}}, "states_at_the_fermi_level_per_eV_per_atom": 0.45, "mean_states_per_eV_per_atom_in_ranges_from_the_fermi_level": {"−1.5 to 0 eV": 0.43, "−0.3 to 0 eV": 0.43, "0 to 0.3 eV": 0.48, "0 to 1.5 eV": 0.47}, "shares_at_the_fermi_level_percent": {"In 5p": 61, "In 5s": 18, "Ca 3d": 12, "the rest": 8}, "states_at_the_fermi_level_per_eV_per_atom_of_its_element": {"Ca 3d": 0.43, "In 5s": 0.11, "In 5p": 0.37}}, "structure": {"cell": {"a": 6.561, "c": 5.413}, "sites": [["Ca", "1a", 0, 0, 0], ["Mg", "1d", "1/3", "2/3", 0.5], ["In", "3j", 0.499, 0.501, 0], ["In", "3k", 0.8278, 0.1722, 0.5]], "relaxed_in": "r²SCAN", "starting_structure": "a calculated one from the Alexandria database"}, "ground_state": {"method": "r²SCAN", "program": "our DFT code", "energy_above_hull_meV_per_atom": 62, "magnetic_order": "none"}, "notes_on_the_results": {"notes": ["Within 1.5 eV of the Fermi level the density of states, per eV and atom and averaged over about 0.1 eV, is highest (0.61) at +1.45 eV. Within 1.5 eV of the Fermi level it is lowest (0.38) at +0.65 eV.", "The remaining notes are on the crystal's structure and ground state.", "Another structure of this formula, one from Alexandria in space group P4/mmm, lies 28 meV per atom below the crystal."]}, "run_times": {"this_property": ["Our DFT code, r²SCAN single point with density of states, 2 runs (8 atoms, 252 k-points, 12×12×12 k-mesh for the density of states): 92 to 93 s each on 4 vCPUs (Intel Xeon).", "Of these, the runs added for the analysis of the shells (methods run: r²SCAN) used 6.1 vCPU-minutes.", "Of these, the runs added for the analysis of the Fermi level (methods run: r²SCAN) used 6.2 vCPU-minutes.", "A calculation may also rest on runs that weren't added for it."]}}